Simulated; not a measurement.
{"formula": "TlAuPuTe3", "space_group": "Cmcm", "property": "Mössbauer parameters", "of": {"nucleus": "197Au"}, "method": {"name": "r²SCAN+rVV10", "program": "dft", "known_error": "Those of linear gold(I) were 11 to 38% too small, and those of square-planar gold(III) up to 1.9 mm/s off, most of all where the measured one is near zero. These runs use the DFT code's usual PAW data, as the ground state did."}, "notes": ["The hyperfine field rests on the calculated magnetic order, leaves out its orbital and dipolar parts, which can be as large, and isn't given as a value. It has hardly been tested at this nucleus, and may be several times off.", "Spin–orbit coupling is left out, which can move the gradients at and beside Tl, Au, Pu and Te. In our tests it moved some heavy elements' by next to nothing, and Bi's in Bi₂Se₃ by over half.", "The gradients are those of the magnetic state, whose order, uneven filling of the orbitals or slight distortion can give a site a gradient or an asymmetry that the structure's symmetry forbids.", "The remaining notes are on the crystal's structure and ground state.", "A partly filled 5f shell has several states in r²SCAN, and a calculation can end in one that is up to 0.1 eV per atom above the lowest, with another gap and another ranking of the magnetic orders.", "The ground state leaves out spin–orbit coupling, which may narrow or close its gap.", "Without spin–orbit coupling, a narrow gap in r²SCAN+rVV10 of a compound of Sb, Te, Hg or Tl can be too wide as well as too narrow.", "r²SCAN+rVV10 can choose the wrong magnetic order, or give one to a crystal that really has none."], "caution": "The crystal's structure or ground state is in some doubt; see the notes after the results.", "values": {"sites": {"Au": {"isomer_shift_mm_per_s": null, "quadrupole_splitting_mm_per_s": -0.59, "Vzz_1e21_V_per_m2": -5.55, "asymmetry": 0.03, "Vzz_axis": "along c", "contact_hyperfine_field_T": null}}}, "structure": {"cell": {"a": 4.327, "b": 15.393, "c": 11.06}, "sites": [["Tl", "4c", 0, 0.2364, 0.25], ["Au", "4c", 0, 0.5303, 0.25], ["Pu", "4a", 0, 0, 0], ["Te", "4c", 0, 0.9148, 0.25], ["Te", "8f", 0, 0.3624, 0.5515]], "relaxed_in": "r²SCAN+rVV10", "starting_structure": "a calculated one from the Alexandria database"}, "ground_state": {"method": "r²SCAN+rVV10", "program": "dft", "energy_above_hull_meV_per_atom": 9, "magnetic_order": "antiferromagnetic", "kind_of_order_is_decided_in_this_method": false}, "notes_on_the_results": {"notes": ["The parameters are for atoms at rest. Velocities are for the γ ray of 77.3 keV. The splitting has the sign of eQVzz, for the ground level's tabulated quadrupole moment Q of +547 mb (Stone, IAEA, INDC(NDS)-0833, 2021).", "At Au the isomer shift comes out as +0.28 mm/s.", "At Au the calculation gives a contact hyperfine field of zero.", "By Löwdin's projections in the DFT code, Au's d orbitals hold 9.67 electrons, and dxy + dx²−y² − (dxz + dyz)/2 − dz² is +0.03, with z along the axis of Vzz. These counts move charge from anions to cations, so they compare only between sites with like neighbours, and to about 0.03 electron. A positive imbalance makes Vzz more positive, but uneven p orbitals, which aren't counted, often outweigh it.", "The isomer shift is against a source in Pt, from the density at the nucleus by a straight line that is fitted to the measured shifts of 12 sites. It misses those by nearly a fifth of their range, so the shift isn't given as a value.", "The remaining notes are on the crystal's structure and ground state.", "The ground state's moments on plutonium are the spins alone, without the orbital moments that spin–orbit coupling brings. The real moments on plutonium, and their order, may be quite different, or they may vanish."]}, "run_times": {"this_property": ["r²SCAN+rVV10 single point with electric field gradients (24 atoms, 160 k-points, spin-polarised): 3.9 min on 16 vCPUs (Intel Xeon).", "r²SCAN+rVV10 single point, with its SCF unconverged (24 atoms, 160 k-points, spin-polarised): 15 min on 16 vCPUs (Intel Xeon).", "r²SCAN+rVV10 single point (24 atoms, 160 k-points, spin-polarised): 14 min on 32 vCPUs (Intel Xeon).", "Together these used 13 vCPU-hours."]}}